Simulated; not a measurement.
{"formula": "CsNa2Cl3·2H2O", "space_group": "C2/c", "property": "Raman spectrum", "method": {"name": "harmonic modes at Γ, from force constants, Born charges and Raman tensors by perturbation theory in r²SCAN, with Placzek's formula for a powder's areas at 532 nm and 300 K, off resonance", "program": "The DFT code, with our own scripts for the modes, their symmetries and their areas", "known_error": "In our tests on 40 insulators, half of 110 measured Raman lines were met within 1.4%, and nine in ten within 7%; the line of largest area was the one that is measured strongest in 8 of 10 crystals (whose spectra we took from memory), and no efficiency was set against a measured one."}, "notes": ["Strongest means of largest area. Widths aren't calculated, and a narrow line may stand taller.", "Only a few kinds of bond are examined in naming a mode's motion, so it may also stretch others.", "The remaining notes are on the crystal's structure and ground state.", "The gap in r²SCAN is typically 20 to 30% too narrow, by our tests."], "caution": "Some of these results are doubtful; see the notes after them.", "structure": {"cell": {"a": 17.054, "b": 5.806, "c": 10.627, "beta": 127.33}, "sites": [["Cs", "4c", 0.25, 0.25, 0], ["Na", "4a", 0, 0, 0], ["Na", "4e", 0, 0.335, 0.25], ["O", "8f", 0.1071, 0.2962, 0.1811], ["H", "8f", 0.1133, 0.4348, 0.1353], ["H", "8f", 0.1755, 0.251, 0.261], ["Cl", "4e", 0, 0.8199, 0.25], ["Cl", "8f", 0.1584, 0.2677, 0.5736]], "relaxed_in": "r²SCAN", "starting_structure": "a measured one from the Crystallography Open Database"}, "values": {"lines_allowed_by_symmetry": 30, "strongest_line_cm-1": 3551, "strongest_line_percent_of_area": 31, "strongest_line_efficiency_1e-9_per_cm_per_sr": 40, "total_efficiency_1e-9_per_cm_per_sr": 130, "lines": [{"frequency_cm-1": 83, "symmetry": "Ag", "area_percent_of_strongest": 5, "kinetic_energy_and_motion": "Cl 65%, O 28%"}, {"frequency_cm-1": 85, "symmetry": "Bg", "area_percent_of_strongest": 5, "kinetic_energy_and_motion": "Cl 73%"}, {"frequency_cm-1": 92, "symmetry": "Ag", "area_percent_of_strongest": 3, "kinetic_energy_and_motion": "Cl 66%, Na 33%"}, {"frequency_cm-1": 93, "symmetry": "Bg", "area_percent_of_strongest": "<1", "kinetic_energy_and_motion": "Cl 64%, O 18%, Na 16%"}, {"frequency_cm-1": 105, "symmetry": "Ag", "area_percent_of_strongest": 3, "kinetic_energy_and_motion": "Cl 94%"}, {"frequency_cm-1": 112, "symmetry": "Bg", "area_percent_of_strongest": 5, "kinetic_energy_and_motion": "Cl 85%"}, {"frequency_cm-1": 115, "symmetry": "Bg", "area_percent_of_strongest": 1, "kinetic_energy_and_motion": "Cl 41%, O 38%, Na 18%"}, {"frequency_cm-1": 129, "symmetry": "Ag", "area_percent_of_strongest": 3, "kinetic_energy_and_motion": "Cl 71%, O 16%"}, {"frequency_cm-1": 146, "symmetry": "Ag", "area_percent_of_strongest": 2, "kinetic_energy_and_motion": "Cl 51%, Na 47%"}, {"frequency_cm-1": 146, "symmetry": "Bg", "area_percent_of_strongest": "<1", "kinetic_energy_and_motion": "Cl 93%"}, {"frequency_cm-1": 153, "symmetry": "Bg", "area_percent_of_strongest": "<1", "kinetic_energy_and_motion": "Cl 83%"}, {"frequency_cm-1": 159, "symmetry": "Bg", "area_percent_of_strongest": "<1", "kinetic_energy_and_motion": "Na 64%, O 21%"}, {"frequency_cm-1": 173, "symmetry": "Ag", "area_percent_of_strongest": 2, "kinetic_energy_and_motion": "O 82%; shifts H₂O groups"}, {"frequency_cm-1": 181, "symmetry": "Bg", "area_percent_of_strongest": 5, "kinetic_energy_and_motion": "O 51%, Cl 23%, Na 20%; shifts H₂O groups"}, {"frequency_cm-1": 198, "symmetry": "Ag", "area_percent_of_strongest": 3, "kinetic_energy_and_motion": "O 61%, Cl 31%; shifts H₂O groups"}, {"frequency_cm-1": 213, "symmetry": "Bg", "area_percent_of_strongest": "<1", "kinetic_energy_and_motion": "O 58%, Na 20%, Cl 17%; shifts H₂O groups"}, {"frequency_cm-1": 254, "symmetry": "Ag", "area_percent_of_strongest": 4, "kinetic_energy_and_motion": "O 78%; shifts H₂O groups"}, {"frequency_cm-1": 299, "symmetry": "Bg", "area_percent_of_strongest": 2, "kinetic_energy_and_motion": "O 49%, Na 39%"}, {"frequency_cm-1": 527, "symmetry": "Bg", "area_percent_of_strongest": 4, "kinetic_energy_and_motion": "H 96%; turns H₂O groups"}, {"frequency_cm-1": 534, "symmetry": "Ag", "area_percent_of_strongest": 14, "kinetic_energy_and_motion": "H 96%; turns H₂O groups"}, {"frequency_cm-1": 581, "symmetry": "Ag", "area_percent_of_strongest": 1, "kinetic_energy_and_motion": "H 99%; turns H₂O groups"}, {"frequency_cm-1": 591, "symmetry": "Bg", "area_percent_of_strongest": "<1", "kinetic_energy_and_motion": "H 99%; turns H₂O groups"}, {"frequency_cm-1": 687, "symmetry": "Ag", "area_percent_of_strongest": 12, "kinetic_energy_and_motion": "H 94%; turns H₂O groups"}, {"frequency_cm-1": 699, "symmetry": "Bg", "area_percent_of_strongest": 5, "kinetic_energy_and_motion": "H 94%; turns H₂O groups"}, {"frequency_cm-1": 1667, "symmetry": "Ag", "area_percent_of_strongest": 2, "kinetic_energy_and_motion": "H 93%; bends H₂O groups"}, {"frequency_cm-1": 1671, "symmetry": "Bg", "area_percent_of_strongest": 7, "kinetic_energy_and_motion": "H 93%; bends H₂O groups"}, {"frequency_cm-1": 3449, "symmetry": "Ag", "area_percent_of_strongest": 77, "kinetic_energy_and_motion": "H 94%; stretches O–H"}, {"frequency_cm-1": 3459, "symmetry": "Bg", "area_percent_of_strongest": 44, "kinetic_energy_and_motion": "H 95%; stretches O–H"}, {"frequency_cm-1": 3551, "symmetry": "Ag", "area_percent_of_strongest": 100, "kinetic_energy_and_motion": "H 94%; stretches O–H"}, {"frequency_cm-1": 3572, "symmetry": "Bg", "area_percent_of_strongest": 8, "kinetic_energy_and_motion": "H 94%; stretches O–H"}], "optical_modes_by_where_symmetry_allows_them": {"Raman": "14Ag + 16Bg", "infrared": "19Au + 20Bu"}, "mean_electronic_permittivity": 2.39}, "ground_state": {"method": "r²SCAN", "program": "dft", "energy_above_hull_meV_per_atom": 0, "magnetic_order": "none"}, "notes_on_the_results": {"notes": ["The line at 3449 cm⁻¹ is 77% as strong as the strongest, so the calculation's error could make them change places.", "In the vibration at 3551 cm⁻¹, with the largest move of an atom taken as 0.1 Å, the first-order changes of length include 0.00 to +0.11 Å for O–H (0.97 to 0.98 Å long).", "For the three strongest lines, the sites with at least 15% of the kinetic energy are: H2 (94%) in the Ag line at 3551 cm⁻¹; H1 (94%) in the Ag line at 3449 cm⁻¹; H1 (91%) in the Bg line at 3459 cm⁻¹. An element's sites are numbered in the structure's order.", "A separate calculation of its harmonic spectrum, by frozen waves, found no imaginary mode at its own wavevectors."]}, "run_times": {"this_property": ["r²SCAN DFPT Γ-point phonons, permittivity and Born charges with their ground state (24 atoms, 24 k-points, further k-points of its own for the field's response): 60 s on 16 vCPUs (Intel Xeon).", "r²SCAN DFPT Raman tensors and χ⁽²⁾ with their ground state (24 atoms, 18 k-points, 48-point k-mesh for the density and further k-points of its own for the field's response): 93 s on 16 vCPUs (Intel Xeon).", "Together these used 41 vCPU-minutes."]}}